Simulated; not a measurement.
{"formula": "Y3AlO6", "space_group": "R-3", "property": "lattice thermal conductivity", "of": {"temperature_K": 300}, "method": {"name": "the phonons' Boltzmann equation with three-phonon, four-phonon and isotope scattering, and wave-like tunnelling between branches, on forces from r²SCAN", "program": "The DFT code, phono3py 4.13 and FourPhonon 1.3, with our own scripts for the force constants", "known_error": "In our test of r²SCAN near 300 K on 44 crystals that are bonded in three dimensions, it lay typically 13% above single crystals' measured values and 50% above polycrystals', and one in ten was off by a factor of 2."}, "notes": ["The crystal is taken as perfectly ordered, and any mixing of its elements on one kind of site, as in a solid solution, would usually lower the conductivity, and greatly if their masses differ widely.", "The conductivity is a mean over directions, for the perfect lattice as it is at 0 K, whether or not that survives to this temperature.", "The force constants were fitted to the forces in 70 randomly displaced supercells, with Born charges found by perturbation theory with r²SCAN.", "The strongest bonds set the cubic forces' share, which says little of a loosely held atom.", "The carriers' medians are weighted by the heat that each mode carries, and that of the free path needn't be the product of the other two. These medians follow whichever modes still carry the heat, so more scattering can raise them.", "Branches are counted from the lowest at each wavevector.", "The phonons' mesh has 375 wavevectors, and a listed mode's share of the heat is that of all its equivalent wavevectors together. The modes nearest Γ also stand for the longer waves that the mesh misses, so their shares, and those of the lowest frequencies, depend on the mesh.", "Tunnelling between branches is in the conductivity, and is left out of the shares of the heat and of the medians.", "An element's sites are numbered in the order in which the structure lists them.", "Wavevectors q are in the reciprocal axes of the conventional cell.", "The remaining notes are on the crystal's structure and ground state.", "The gap in r²SCAN is typically 20 to 30% too narrow, by our tests."], "values": {"conductivity_W_per_m_K": 9.5, "conductivity_by_axis_W_per_m_K": {"a": 10, "b": 10, "c": 8.7}, "isotopically_pure_conductivity_W_per_m_K": 9.5, "conductivity_in_100_nm_grains_W_per_m_K": 5.5, "conductivity_by_axis_within_one_100_nm_grain_W_per_m_K": {"a": 5.8, "b": 5.8, "c": 5.0}, "frequency_below_which_heat_is_carried_in_100_nm_grains_cm-1": {"50%": 92, "90%": 210}, "percent_of_heat_by_the_lowest_three_branches_in_100_nm_grains": 66, "lattice_thermal_diffusivity_mm2_per_s": 3.9, "isochoric_heat_capacity_MJ_per_m3_K": 2.46, "heat_carriers": {"median_free_path_nm": 74, "median_speed_km_per_s": 3.6, "median_lifetime_ps": 17, "percent_of_heat_capacity_that_carries_half_the_heat": 0.58}, "frequency_below_which_heat_is_carried_cm-1": {"50%": 72, "90%": 174}, "percent_of_heat_by_frequency_cm-1": {"0 to 50": 28, "50 to 75": 27, "75 to 100": 18, "100 to 125": 9, "125 to 150": 5, "150 to 175": 4, "175 to 200": 3, "200 to 225": 2, "over 225": 4}, "percent_of_heat_by_branch": {"1": 23, "2": 30, "3": 26, "4": 3, "5": 2, "6": 1, "7 to 60": 14}, "modes_that_carry_the_most_heat": [{"branch": 3, "at": "q = (1/5, 0, 0)", "equivalent_wavevectors": 6, "frequency_cm-1": 63, "speed_km_per_s": 7.4, "lifetime_ps": 25, "percent_of_heat": 7.4}, {"branch": 2, "at": "q = (1/5, 0, 0)", "equivalent_wavevectors": 6, "frequency_cm-1": 37, "speed_km_per_s": 4.3, "lifetime_ps": 59, "percent_of_heat": 6.2}, {"branch": 3, "at": "q = (0, 1/5, 1/5)", "equivalent_wavevectors": 6, "frequency_cm-1": 76, "speed_km_per_s": 7.1, "lifetime_ps": 22, "percent_of_heat": 5.0}, {"branch": 1, "at": "q = (1/5, 0, 1/5)", "equivalent_wavevectors": 6, "frequency_cm-1": 37, "speed_km_per_s": 3.5, "lifetime_ps": 57, "percent_of_heat": 3.2}, {"branch": 2, "at": "q = (1/5, 0, 1/5)", "equivalent_wavevectors": 6, "frequency_cm-1": 44, "speed_km_per_s": 4.3, "lifetime_ps": 39, "percent_of_heat": 3.2}, {"branch": 3, "at": "q = (1/5, 0, 1/5)", "equivalent_wavevectors": 6, "frequency_cm-1": 74, "speed_km_per_s": 6.9, "lifetime_ps": 15, "percent_of_heat": 3.1}, {"branch": 1, "at": "q = (1/5, 0, 0)", "equivalent_wavevectors": 6, "frequency_cm-1": 28, "speed_km_per_s": 3.3, "lifetime_ps": 48, "percent_of_heat": 2.9}, {"branch": 3, "at": "q = (0, 0, 1/5)", "equivalent_wavevectors": 2, "frequency_cm-1": 41, "speed_km_per_s": 6.4, "lifetime_ps": 50, "percent_of_heat": 2.9}], "heat_capacity_weighted_anharmonic_linewidth_percent_of_frequency": 1.6, "cubic_forces_at_classical_thermal_displacements_percent_of_harmonic": 13, "four_phonon_percent_of_heat_carrying_phonons_scattering": 2, "tunnelling_percent_of_conductivity": 5}, "structure": {"cell": {"a": 9.245, "c": 10.576}, "sites": [["Y", "18f", 0.042, 0.2681, 0.2023], ["Al", "3a", 0, 0, 0], ["Al", "3b", 0, 0, 0.5], ["O", "18f", 0.0273, 0.1809, 0.8911], ["O", "18f", 0.0284, 0.1955, 0.4033]], "relaxed_in": "r²SCAN", "starting_structure": "a calculated one from the Materials Project"}, "ground_state": {"method": "r²SCAN", "program": "dft", "energy_above_hull_meV_per_atom": 59, "magnetic_order": "none"}, "notes_on_the_results": {"notes": ["The conductivity would be 2% higher without four-phonon scattering, and unchanged in the relaxation-time approximation.", "Our own correction for the longest sound waves, which phono3py's mesh samples poorly, gives 16% of the conductivity.", "The grains' walls are taken to scatter every phonon. The conductivity in grains includes 0.49 W/(m K) of tunnelling, which was calculated again with the walls' scattering added to the modes' widths. The values by axis within one grain include tunnelling.", "Tunnelling isn't calculated again for the mean values without four-phonon scattering and with one isotope of each element, but is held at 0.50 W/(m K).", "By the fitted force constants, the lowest optical mode at Γ is 121 cm⁻¹, with 83% of its kinetic energy on Y and 14% on O; and the lowest mode of the waves that double the cell, at q = (1/2, 0, 1/2), is 85 cm⁻¹, with 77% of its kinetic energy on Y and 18% on O (14% on O2). A mode can be low because its atoms are heavy, so these shares needn't show which atom is held most loosely.", "A separate calculation of its harmonic spectrum, by frozen waves, found no imaginary mode at its own wavevectors.", "The remaining notes are on the crystal's structure and ground state.", "Another structure of this formula, one from the Materials Project in space group Cmc2_1, lies 43 meV per atom below the crystal."]}, "run_times": {"this_property": ["Drawing of randomly displaced supercells: 2 s on 4 vCPUs (Intel Xeon).", "r²SCAN single point, 68 runs: from 8 s (100 atoms, 4 k-points) to 28 s (100 atoms, 2×2×2 k-mesh) on 16 vCPUs (AMD EPYC), summing to 16 min.", "r²SCAN single point, 6 runs (60 atoms, 4 k-points): 15 to 20 s each on 4 vCPUs (AMD EPYC), summing to 1.7 min.", "r²SCAN DFPT permittivity and Born charges with their ground state (20 atoms, 54 k-points, further k-points of its own for the field's response): 11 s on 16 vCPUs (AMD EPYC).", "phono3py and FourPhonon, phonon Boltzmann transport with three-phonon scattering and randomly sampled four-phonon processes, after a fit of force constants to given forces (20 atoms, 375 three-phonon q-points): 3.8 min on 16 vCPUs (AMD EPYC).", "Together these used 5.4 vCPU-hours."]}}